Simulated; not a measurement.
{"series": "Al on Zn's site in different crystals, at a charge of +1, as a scatterer of heat", "what_changes": "the host, in order of its own conductivity", "about": "These values are gathered from the members' own records, and the series may have further members that aren't given here. A pair of members is compared in the methods that have both. The methods disagree on it if two put it in opposite orders, each by more than any stated margin, and it's otherwise too close to tell if one is within that margin. Signs are counted likewise. A percentage is null where the mean size is within the margin. Agreement between methods doesn't show that they're right.", "quantities": [{"quantity": "the thermal resistivity that 1e20 defects per cm³ add at 300 K, in m K/kW", "methods_and_checks": ["Each value is from VASP's force constants in that method, our T-matrix for one defect, and phono3py's Boltzmann equation, with our own sum over the three lowest branches. HSE06 and PBEsol take part of their force constants from r²SCAN, so the three aren't independent. Scattering by free carriers is left out, and for dopants that give them the measured added resistivity is typically four times r²SCAN's. For other impurities r²SCAN's is typically off by a factor of 1.6, either way. Both missed our pass mark of 1.5. Defects nearly always lower the conductivity, so the tally of signs says little here."], "members": [{"member": "ZnTe", "r²SCAN": 5.9, "HSE06": 6.24, "PBEsol": 4.73}, {"member": "ZnSe", "r²SCAN": 7.44, "HSE06": 8.28, "PBEsol": 5.42}, {"member": "ordered InGaZnO4", "r²SCAN": 4.11, "HSE06": 3.89, "PBEsol": 4.0}, {"member": "ZnO", "r²SCAN": 4.83, "HSE06": 3.84, "PBEsol": 4.68}], "agreement": {"all methods": {"on_each_member's_sign": {"agree": 4, "disagree": 0}, "on_each_pair's_order": {"agree": 5, "disagree": 1}}, "HSE06 against r²SCAN": {"on_each_member's_sign": {"agree": 4, "disagree": 0}, "on_each_pair's_order": {"agree": 5, "disagree": 1}, "mean_difference": -0.0075, "mean_absolute_difference_as_percent_of_the_mean_size": 10.7, "mean_absolute_difference_in_changes_between_members_as_percent_of_their_mean_size": 54.7}, "PBEsol against r²SCAN": {"on_each_member's_sign": {"agree": 4, "disagree": 0}, "on_each_pair's_order": {"agree": 6, "disagree": 0}, "mean_difference": -0.863, "mean_absolute_difference_as_percent_of_the_mean_size": 15.5, "mean_absolute_difference_in_changes_between_members_as_percent_of_their_mean_size": 61.0}}}, {"quantity": "the fall in the conductivity, as a mean over directions, at 300 K with 1e20 defects per cm³, in per cent", "methods_and_checks": ["Each value is from VASP's force constants in that method, our T-matrix for one defect, and phono3py's Boltzmann equation, with our own sum over the three lowest branches. HSE06 and PBEsol take part of their force constants from r²SCAN, so the three aren't independent. Scattering by free carriers is left out, and for dopants that give them the measured added resistivity is typically four times r²SCAN's. For other impurities r²SCAN's is typically off by a factor of 1.6, either way. Both missed our pass mark of 1.5. Defects nearly always lower the conductivity, so the tally of signs says little here."], "members": [{"member": "ZnTe", "r²SCAN": 9.7, "HSE06": 9.8, "PBEsol": 9.3}, {"member": "ZnSe", "r²SCAN": 12.2, "HSE06": 12.9, "PBEsol": 9.2}, {"member": "ordered InGaZnO4", "r²SCAN": 9.2, "HSE06": 9.0, "PBEsol": 8.5}, {"member": "ZnO", "r²SCAN": 18.1, "HSE06": 16.5, "PBEsol": 17.1}], "agreement": {"margin": 1.0, "all methods": {"on_each_member's_sign": {"agree": 4, "disagree": 0}, "on_each_pair's_order": {"agree": 3, "disagree": 0, "too_close_to_tell": 3}}, "HSE06 against r²SCAN": {"on_each_member's_sign": {"agree": 4, "disagree": 0}, "on_each_pair's_order": {"agree": 5, "disagree": 0, "too_close_to_tell": 1}, "mean_difference": -0.25, "mean_absolute_difference_as_percent_of_the_mean_size": 5.3, "mean_absolute_difference_in_changes_between_members_as_percent_of_their_mean_size": 24.7}, "PBEsol against r²SCAN": {"on_each_member's_sign": {"agree": 4, "disagree": 0}, "on_each_pair's_order": {"agree": 3, "disagree": 0, "too_close_to_tell": 3}, "mean_difference": -1.27, "mean_absolute_difference_as_percent_of_the_mean_size": 10.4, "mean_absolute_difference_in_changes_between_members_as_percent_of_their_mean_size": 27.7}}}, {"quantity": "the guest's mean stiffness against being moved alone, as a change in per cent from that of the atom that it replaces", "methods_and_checks": ["Each value is from VASP's force constants in that method, our T-matrix for one defect, and phono3py's Boltzmann equation, with our own sum over the three lowest branches. HSE06 and PBEsol take part of their force constants from r²SCAN, so the three aren't independent. Scattering by free carriers is left out, and for dopants that give them the measured added resistivity is typically four times r²SCAN's. For other impurities r²SCAN's is typically off by a factor of 1.6, either way. Both missed our pass mark of 1.5."], "members": [{"member": "ZnTe", "r²SCAN": 58.0, "HSE06": 61.0, "PBEsol": 47.0}, {"member": "ZnSe", "r²SCAN": 67.0, "HSE06": 70.0, "PBEsol": 57.0}, {"member": "ordered InGaZnO4", "r²SCAN": 111.0, "HSE06": 108.0, "PBEsol": 101.0}, {"member": "ZnO", "r²SCAN": 120.0, "HSE06": 119.0, "PBEsol": 115.0}], "agreement": {"margin": 2.0, "all methods": {"on_each_member's_sign": {"agree": 4, "disagree": 0}, "on_each_pair's_order": {"agree": 6, "disagree": 0}}, "HSE06 against r²SCAN": {"on_each_member's_sign": {"agree": 4, "disagree": 0}, "on_each_pair's_order": {"agree": 6, "disagree": 0}, "mean_difference": 0.5, "mean_absolute_difference_as_percent_of_the_mean_size": 2.8, "mean_absolute_difference_in_changes_between_members_as_percent_of_their_mean_size": 9.6}, "PBEsol against r²SCAN": {"on_each_member's_sign": {"agree": 4, "disagree": 0}, "on_each_pair's_order": {"agree": 6, "disagree": 0}, "mean_difference": -9.0, "mean_absolute_difference_as_percent_of_the_mean_size": 10.1, "mean_absolute_difference_in_changes_between_members_as_percent_of_their_mean_size": 7.8}}}]}